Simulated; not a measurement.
{"formula": "Mn3Ni12Ge", "space_group": "P4/mmm", "property": "plasma frequency and Fermi velocity", "method": {"name": "r²SCAN", "program": "The DFT code and BoltzTraP2 26.3.1", "known_error": "In our tests on 28 metals, its plasma frequencies missed the measured ones by 13% in the median and were mostly too high, most of all in the magnets Fe and FeSn, at 1.7 and 2.6 times the measured."}, "notes": ["BoltzTraP2 interpolated the bands from 735 irreducible k-points. The sums over the Fermi surface are at 300 K, without spin–orbit coupling. The plasma frequency is Drude's, unscreened. All electrons are taken to have one mean free path λ, which isn't calculated. Correlations that make electrons heavier are left out.", "These are the figures of the magnetic order that is given, and can change much with that order.", "The remaining notes are on the crystal's structure and ground state.", "r²SCAN can give a metal moments that are too large, or that the real one lacks, and can choose the wrong order."], "values": {"plasma_frequency_eV": 4.32, "rms_fermi_velocity_1e5_m_per_s": 3.87, "resistivity_times_mean_free_path_1e-16_ohm_m2": 12.2, "lowest_plasma_frequency_eV": 4.02, "highest_plasma_frequency_eV": 4.46, "resistivity_times_mean_free_path_along_best_axis_1e-16_ohm_m2": 10.9, "resistivity_times_mean_free_path_along_worst_axis_1e-16_ohm_m2": 16.0, "spin_polarisation_of_current_percent": 59}, "structure": {"cell": {"a": 3.554, "c": 14.133}, "sites": [["Mn", "1a", 0, 0, 0], ["Mn", "2g", 0, 0, 0.2499], ["Ni", "1c", 0.5, 0.5, 0], ["Ni", "1d", 0.5, 0.5, 0.5], ["Ni", "2h", 0.5, 0.5, 0.2517], ["Ni", "4i", 0, 0.5, 0.1254], ["Ni", "4i", 0, 0.5, 0.3764], ["Ge", "1b", 0, 0, 0.5]], "relaxed_in": "r²SCAN", "starting_structure": "a calculated one from the Alexandria database"}, "ground_state": {"method": "r²SCAN", "program": "dft", "energy_above_hull_meV_per_atom": 4, "magnetic_order": "ferromagnetic"}, "notes_on_the_results": {"notes": ["The plasma frequency is 4.46 eV in the ab plane and 4.02 along c, with a root mean square of 4.32.", "The resistivity times λ is 10.9 × 10⁻¹⁶ Ω m² in the ab plane and 16.0 along c, with a harmonic mean of 12.2.", "The mean plasma frequency is 3.85 eV for the majority spin and 1.94 eV for the minority spin, which add in squares. In these sums the two spins have 0.19 and 0.34 states per eV and atom, with root-mean-square velocities of 5.75 and 2.18 × 10⁵ m/s. With one relaxation time, the current's spin polarisation is 59%, in favour of the majority spin."]}, "run_times": {"this_property": ["r²SCAN single point with band energies, 13 runs (16 atoms, 1,352 k-points, spin-polarised): from 53 s (bands at 56 k-points) to 2.4 min (bands at 128 k-points) on 16 vCPUs, summing to 17 min.", "BoltzTraP2, band interpolation and Boltzmann transport, 4 runs (16 atoms, 25 bands): from 10 s (56 irreducible k-points) to 21 s (735 irreducible k-points) on 4 vCPUs, summing to 64 s.", "Together these used 4.5 vCPU-hours."]}}